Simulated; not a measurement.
{"formula": "Sc3Rh4In", "space_group": "R-3m", "property": "optical response and colour of a metal", "method": {"name": "r²SCAN", "program": "dft", "known_error": "In our tests on 21 metals, its reflectance near 633 nm missed the measured one by 4 percentage points in the median, but by 19 to 28 in copper, TiN and AuAl₂, and in an earlier test by 38 in VN."}, "notes": ["The spectrum is that of independent particles, without local fields or spin–orbit coupling. The free electrons' damping isn't calculated, but taken as 0.1 eV. The transitions between bands are smeared by 0.1 eV, and their lifetimes, which would smooth peaks and dips, are left out.", "A reflectance is a flat surface's at normal incidence, and the colour is that of its mirror reflection in daylight. They and ε are means over polarisations. The film is free-standing and has that mean ε, and the sunlight is AM1.5G. The sphere is far smaller than the wavelength, and a value for a range is a mean over photon energy. The dip is the lowest clear local minimum from 390 to 750 nm, and its place is only rough.", "The lowest plasmon is taken as the first energy at which ε₁ rises through zero with an ε₂ under 2, or under 5 if that zero is sharp. The strongest peak of energy loss can lie far higher. Over 8 eV ε₁ often grazes zero, so the plasmon can be many eV wide, and another zero could have counted. Its energy hasn't been tested against measurement."], "caution": "The crystal's structure or ground state is in some doubt; see the notes after the results.", "values": {"unscreened_plasma_energy_of_free_electrons_eV": 2.36, "polarisation_of_plasmon_and_onset": "none, as they are those of the mean ε", "lowest_plasmon_eV": 12.06, "interband_onset_eV": null, "reflectance_percent": {"450 nm": 35, "550 nm": 42, "633 nm": 52, "650 nm": 54}, "permittivity_at_633_nm": {"ε1": -3.2, "ε2": 12}, "dip_in_reflectance": {"wavelength_nm": 420, "reflectance_percent": 34}, "interband_ε2": {"0.5 eV": 92, "0.75 eV": 73, "1 eV": 51, "1.25 eV": 26, "1.5 eV": 19, "2 eV": 12, "3 eV": 8.9, "5 eV": 14}, "plasmonic_quality_−ε1/ε2_at_633_nm": 0.27, "colour_CIELAB": {"L*": 72, "a*": 6, "b*": 9, "C*": 11}, "sunlight_absorbed_by_an_opaque_piece_percent": 43, "daylight_through_a_10_nm_film_percent": 40, "width_of_hyperbolic_range_eV": 0.0, "absorption_of_a_small_sphere_in_water_um2_per_um3": {"400 to 700 nm": 19, "700 to 1350 nm": 5.8}, "mean_interband_ε2_from_800_to_2500_nm": 50}, "structure": {"cell": {"a": 4.531, "c": 22.16}, "sites": [["Sc", "3a", 0, 0, 0], ["Sc", "6c", 0, 0, 0.2473], ["Rh", "6c", 0, 0, 0.1225], ["Rh", "6c", 0, 0, 0.3735], ["In", "3b", 0, 0, 0.5]], "relaxed_in": "r²SCAN", "starting_structure": "a calculated one from the Alexandria database"}, "ground_state": {"method": "r²SCAN", "program": "dft", "energy_above_hull_meV_per_atom": 12, "magnetic_order": "none"}, "notes_on_the_results": {"notes": ["The free electrons' plasma energy is 2.36 eV (2.3 across c and 2.4 along c). The mean ε₁ first rises through zero at 0.11 eV, but with an ε₂ of 415 that is too damped to count as a plasmon. The lowest zero that is sharp, or has little loss, is the plasmon at 12.06 eV.", "Up to 8 eV, the mean ε₂ of the transitions between bands has a local peak of 18 at 3.9 eV. It is already over 1 at 0.3 eV, the lowest energy that is looked at, so no onset is given. A clear window, in which it stays under 1 just above the plasmon, is looked for only where the plasmon lies under 5 eV.", "Between 0.5 and 5 eV, a small sphere of it in water absorbs with its most prominent peak at 2.24 eV, where its cross-section for each volume is 22 μm² per μm³ and ε is −0.23 + 9.2i for the polarisation that absorbs most. By 5 eV that cross-section has risen further, to 39. The sphere's plasmon needs ε₁ near −3.5 and a small ε₂.", "From 4.64 eV to 4.69 eV, ε₁ is negative for one polarisation and positive for another. But to count as hyperbolic it has to be larger in size than ε₂ in both, and no such range is 0.05 eV wide. Within that stretch it comes nearest at 4.67 eV, where ε is −0.29 + 16i across c and 0.30 + 17i along c.", "The remaining notes are on the crystal's structure and ground state.", "The crystal lies 12 meV per atom above another structure of this formula, one from our own calculations in space group Im-3m."]}, "run_times": {"this_property": ["r²SCAN single point with independent-particle optics (8 atoms, 500 k-points, 75 empty bands): 63 min on 4 vCPUs (AMD EPYC)."]}}